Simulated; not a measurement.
{"formula": "Nb2C", "space_group": "P-31m", "property": "plasma frequency and Fermi velocity", "method": {"name": "r²SCAN", "program": "The DFT code and BoltzTraP2 26.3.1", "known_error": "In our tests on 28 metals, its plasma frequencies missed the measured ones by 13% in the median and were mostly too high, most of all in the magnets Fe and FeSn, at 1.7 and 2.6 times the measured."}, "notes": ["BoltzTraP2 interpolated the bands from 1430 irreducible k-points. The sums over the Fermi surface are at 300 K, without spin–orbit coupling. The plasma frequency is Drude's, unscreened. All electrons are taken to have one mean free path λ, which isn't calculated. Correlations that make electrons heavier are left out."], "caution": "Some of these results are doubtful; see the notes after them.", "values": {"plasma_frequency_eV": 3.04, "rms_fermi_velocity_1e5_m_per_s": 3.68, "resistivity_times_mean_free_path_1e-16_ohm_m2": 20.7, "lowest_plasma_frequency_eV": 2.91, "highest_plasma_frequency_eV": 3.3, "resistivity_times_mean_free_path_along_best_axis_1e-16_ohm_m2": 17.4, "resistivity_times_mean_free_path_along_worst_axis_1e-16_ohm_m2": 22.9}, "structure": {"cell": {"a": 5.431, "c": 4.948}, "sites": [["Nb", "6k", 0.3376, 0, 0.2491], ["C", "1a", 0, 0, 0], ["C", "2d", "1/3", "2/3", 0.5]], "relaxed_in": "r²SCAN", "starting_structure": "a calculated one from the Materials Cloud three-dimensional crystals database, as copied in the data set Massive Atomic Diversity"}, "ground_state": {"method": "r²SCAN", "program": "dft", "energy_above_hull_meV_per_atom": 21, "magnetic_order": "none"}, "notes_on_the_results": {"notes": ["The plasma frequency is 2.91 eV in the ab plane and 3.30 along c, with a root mean square of 3.04.", "The resistivity times λ is 22.9 × 10⁻¹⁶ Ω m² in the ab plane and 17.4 along c, with a harmonic mean of 20.7.", "A check of the slopes at some points suggests that the interpolation makes the plasma frequency about 4% too low.", "The remaining notes are on the crystal's structure and ground state.", "The crystal lies 21 meV per atom above another structure of this formula, one from the Materials Project in space group Pnma."]}, "run_times": {"this_property": ["r²SCAN single point with band energies (9 atoms, 392 k-points, bands at 95 k-points): 7 s on 4 vCPUs (AMD EPYC).", "r²SCAN single point with band energies, 6 runs (9 atoms, 392 k-points): from 4 s (bands at 205 k-points) to 19 s (bands at 1,430 k-points) on 16 vCPUs (AMD EPYC), summing to 55 s.", "BoltzTraP2, band interpolation and Boltzmann transport, 4 runs (9 atoms, 5 bands): from 3 s (95 irreducible k-points) to 14 s (1,430 irreducible k-points) on 4 vCPUs (AMD EPYC), summing to 25 s.", "Together these used 17 vCPU-minutes."]}}